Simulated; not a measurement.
{"formula": "Mg3Ga2Al", "space_group": "Ibam", "property": "plasma frequency and Fermi velocity", "method": {"name": "r²SCAN", "program": "The DFT code and BoltzTraP2 26.3.1", "known_error": "In our tests on 28 metals, its plasma frequencies missed the measured ones by 13% in the median and were mostly too high, most of all in the magnets Fe and FeSn, at 1.7 and 2.6 times the measured."}, "notes": ["BoltzTraP2 interpolated the bands from 408 irreducible k-points. The sums over the Fermi surface are at 300 K, without spin–orbit coupling. The plasma frequency is Drude's, unscreened. All electrons are taken to have one mean free path λ, which isn't calculated. Correlations that make electrons heavier are left out."], "structure": {"cell": {"a": 5.768, "b": 13.991, "c": 5.833}, "sites": [["Mg", "4a", 0, 0, 0.25], ["Mg", "8j", 0.2445, 0.1765, 0], ["Ga", "8j", 0.2355, 0.372, 0], ["Al", "4b", 0.5, 0, 0.25]], "relaxed_in": "r²SCAN", "starting_structure": "a calculated one from the Alexandria database"}, "values": {"plasma_frequency_eV": 5.42, "rms_fermi_velocity_1e5_m_per_s": 9.01, "resistivity_times_mean_free_path_1e-16_ohm_m2": 15.8, "lowest_plasma_frequency_eV": 3.95, "highest_plasma_frequency_eV": 6.21, "resistivity_times_mean_free_path_along_best_axis_1e-16_ohm_m2": 12.9, "resistivity_times_mean_free_path_along_worst_axis_1e-16_ohm_m2": 25.3}, "ground_state": {"method": "r²SCAN", "program": "dft", "energy_above_hull_meV_per_atom": 25, "magnetic_order": "none"}, "notes_on_the_results": {"notes": ["The plasma frequency is 6.21 eV along c, 5.83 along a and 3.95 along b, with a root mean square of 5.42. On their own k-mesh, these sums have 0.27 states per eV and atom at the Fermi level.", "The resistivity times λ is 12.9 × 10⁻¹⁶ Ω m² along c, 13.8 along a and 25.3 along b, with a harmonic mean of 15.8."]}, "run_times": {"this_property": ["r²SCAN single point with band energies, 5 runs (12 atoms, 200 k-points): from 8 s (bands at 65 k-points) to 19 s (bands at 320 k-points) on 16 vCPUs (AMD EPYC), summing to 70 s.", "BoltzTraP2, band interpolation and Boltzmann transport, 3 runs (12 atoms, 8 bands): from 12 s (152 irreducible k-points) to 21 s (408 irreducible k-points) on 4 vCPUs (AMD EPYC), summing to 52 s.", "Together these used 22 vCPU-minutes."]}}